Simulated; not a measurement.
{"formula": "Sr3Ru2O7", "space_group": "I4/mmm", "property": "Bader charges", "method": {"name": "r²SCAN, with Bader's analysis of the density", "program": "our DFT code", "known_error": "In our tests on over 100 crystals, our DFT code's and VASP's mean charges of an element differed by 0.01 e in the median, and by about 0.3 e at most, in perchlorates, where our DFT code's match a calculation with all the electrons."}, "notes": ["Sites are numbered by element in the order of the structure's list, and are given only where an element's atoms differ by 0.05 e or more.", "A Bader charge is not an oxidation state: in a salt it's usually smaller, and in an alloy it also counts how the atoms share the space.", "Our own script averages the atoms' charges, and gives any maximum of the density on a bond between two like atoms of a non-metal or metalloid to those atoms.", "Electrons between the atoms, as in an electride, count as an atom's unless the density has a maximum there.", "The remaining notes are on the crystal's structure and ground state.", "A real form can lie above another if it is made at high pressure or temperature. DFT can also misrank two forms, as r²SCAN puts rutile above anatase, and hcp Co above bcc.", "Without a U, r²SCAN can turn an insulating oxide or halide with moments into a metal.", "r²SCAN can give a metal moments that are too large, or that the real one lacks, and can choose the wrong order."], "caution": "The crystal's structure or ground state is in some doubt; see the notes after the results.", "values": {"mean_charges_e": {"Sr": 1.61, "Ru": 1.84, "O": -1.22}, "charges_of_unlike_sites_e": {"O1": -1.16, "O2": -1.3, "O3": -1.19}, "mean_basin_volumes_Å3": {"Sr": 16.2, "Ru": 10.1, "O": 12.7}}, "structure": {"cell": {"a": 3.942, "c": 20.277}, "sites": [["Sr", "2a", 0, 0, 0], ["Sr", "4e", 0, 0, 0.1837], ["Ru", "4e", 0, 0, 0.4024], ["O", "2b", 0, 0, 0.5], ["O", "4e", 0, 0, 0.3043], ["O", "8g", 0, 0.5, 0.0964]], "relaxed_in": "r²SCAN", "starting_structure": "a calculated one from the Materials Project"}, "ground_state": {"method": "r²SCAN", "program": "our DFT code", "energy_above_hull_meV_per_atom": 6, "magnetic_order": "ferromagnetic", "kind_of_order_is_decided_in_this_method": false}, "notes_on_the_results": {"notes": ["The remaining notes are on the crystal's structure and ground state.", "The crystal lies 6 meV per atom above another structure of this formula, one from the Materials Project in space group Ccce.", "The magnetic order is undecided, since the lowest states are too close to rank with confidence.", "The ground state leaves out spin–orbit coupling, which is strong on Ru, and can change or remove the moments, and with them the order and any gap."]}, "run_times": {"this_property": ["Our DFT code, r²SCAN single point with Bader charges (12 atoms, 784 k-points, spin-polarised): 34 s on 16 vCPUs (Intel Xeon)."]}}